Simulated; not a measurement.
{"formula": "MgNiSn3", "space_group": "Cmmm", "property": "orbital make-up of the electronic states", "method": {"name": "r²SCAN, with Löwdin's projections of the states", "program": "our DFT code", "known_error": "In our tests on 61 crystals, our DFT code and VASP agreed within 0.05 eV on a centre and 1 point on a share nine times in ten, but another choice of orbitals often changes a share by 10 to 60% of itself, and typically moves a centre by 0.1 eV, or by 0.3 for an early metal's d and 0.7 for a metal's p."}, "notes": ["Our DFT code projects the states on free atoms' orbitals, made orthogonal by Löwdin's method, and our own script averages over energy, so counts and shares are approximate.", "A shell's centre is the mean energy of the middle 80% of its filled states, over all its element's atoms, and its marks are the means around their 10% and 90% points. Its count includes its share of the bonds, so a formally empty shell has one too.", "Energies are from the Fermi level, and states are counted down to −12 eV, or −17 for Sn 5s and Sn 5p. A shell may have gaps between its marks, so its centre is a mean and needn't be a level. Weight in a distant band can pull a mark far out, and the centre too.", "Densities of states are of both spins, and are converged to about 5%, except beside narrow peaks and in dips. Those at the Fermi level are averaged over about 0.1 eV, so beside a steep edge they take in its tail.", "The rest of the states lies in shells that aren't named, such as most elements' outer s, or in no orbital, as between the atoms. Most metals' empty p shells aren't projected on, so their neighbours' counts and shares take in part of that weight.", "These states are calculated without spin–orbit coupling, which would split Sn 5p.", "The remaining notes are on the crystal's structure and ground state.", "r²SCAN puts grey tin, the reference for Sn, about 0.1 eV per atom too far below white tin, the metal (against the real difference in Mehl et al., arXiv:2010.07168). So a metal's formation energy can be about 0.1 eV too high for each Sn atom, as our fit to measured intermetallics also finds, with a wide scatter. That changes its energy above the hull only where elemental Sn is a competing phase."], "values": {"filled_shells": {"Ni 3d": {"electrons_per_atom": 9.0, "centre_eV": -2.21, "lower_mark_eV": -3.4, "upper_mark_eV": -1.1}, "Sn 5s": {"electrons_per_atom": 1.5, "centre_eV": -7.71, "lower_mark_eV": -10.3, "upper_mark_eV": -3.1}, "Sn 5p": {"electrons_per_atom": 2.9, "centre_eV": -3.38, "lower_mark_eV": -7.8, "upper_mark_eV": -0.8}}, "states_at_the_fermi_level_per_eV_per_atom": 0.33, "mean_states_per_eV_per_atom_in_ranges_from_the_fermi_level": {"−1.5 to 0 eV": 0.52, "−0.3 to 0 eV": 0.34, "0 to 0.3 eV": 0.34, "0 to 1.5 eV": 0.41}, "shares_at_the_fermi_level_percent": {"Sn 5p": 54, "Ni 3d": 23, "Sn 5s": 10, "the rest": 14}, "states_at_the_fermi_level_per_eV_per_atom_of_its_element": {"Ni 3d": 0.37, "Sn 5s": 0.052, "Sn 5p": 0.29}}, "structure": {"cell": {"a": 4.366, "b": 24.291, "c": 4.364}, "sites": [["Mg", "4i", 0, 0.16, 0], ["Ni", "4j", 0, 0.3872, 0.5], ["Sn", "4i", 0, 0.4404, 0], ["Sn", "4j", 0, 0.0601, 0.5], ["Sn", "4j", 0, 0.2868, 0.5]], "relaxed_in": "r²SCAN", "starting_structure": "a guess, made by putting other elements into a known structure and scaling its cell"}, "ground_state": {"method": "r²SCAN", "program": "our DFT code", "energy_above_hull_meV_per_atom": 171, "magnetic_order": "none"}, "notes_on_the_results": {"notes": ["Within 1.5 eV of the Fermi level the density of states, per eV and atom and averaged over about 0.1 eV, is highest (0.85) at the lower end of that range. Within 1.5 eV of the Fermi level it is lowest (0.31) at −0.05 eV."]}, "run_times": {"this_property": ["Our DFT code, r²SCAN single point with density of states (10 atoms, 8×8×8 k-mesh, 15×15×15 k-mesh for the density of states): 53 s on 16 vCPUs (AMD EPYC)."]}}